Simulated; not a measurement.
{"title": "C₂H₂(g) → C₂H₂*, at the two atoms of one dimer (bare Si and bare Si) on otherwise Cl-covered Si(001)-2×1", "sort": "addition to dangling bonds", "process": "epitaxy on Si from the vapour, or its doping, pretreatment or contamination", "equation": "C₂H₂(g) → C₂H₂*", "surface": "Cl-covered Si(001)-2×1: rows of dimers, eight to a cell. Each dangling bond bears Cl, except at the reacting site. The site is the two atoms of one dimer (Si and Si), which are bare. What it costs to uncover a site isn't counted. In the equation, * marks a group on the surface.", "molecules": ["acetylene"], "series": [{"series": "addition to dangling bonds, as the reaction changes (crystal: Si; face: (001)-2×1; cover of the other sites: Cl; at the two atoms of one dimer (bare Si and bare Si))", "what_changes": "the reaction", "here": "C₂H₂(g) → C₂H₂*"}, {"series": "addition to dangling bonds, as the cover of the other sites changes (reaction: C₂H₂(g) → C₂H₂*; crystal: Si; face: (001)-2×1; at the two atoms of one dimer (bare Si and bare Si))", "what_changes": "the cover of the other sites", "here": "Cl"}, {"series": "addition to dangling bonds, as the crystal changes (reaction: C₂H₂(g) → C₂H₂*; face: (001)-2×1; cover of the other sites: Cl; site: the two atoms of one dimer)", "what_changes": "the crystal", "here": "Si, at the two atoms of one dimer (bare Si and bare Si)"}, {"series": "addition to dangling bonds, as the site's atoms change (reaction: C₂H₂(g) → C₂H₂*; crystal: Si; face: (001)-2×1; cover of the other sites: Cl; site: the two atoms of one dimer)", "what_changes": "the site's atoms", "here": "at the two atoms of one dimer (bare Si and bare Si)"}], "method": {"slab": "The slab has 7 atomic layers, and was built at the bulk's r²SCAN+rVV10 lattice constants. Its lowest two layers are held, as is the underside's ending of H. The top's reconstruction and cover were chosen, and weren't tested against others. For this record DFT relaxed all but the 64 held atoms of the slab's 158 (Si₁₁₂H₃₂Cl₁₄), in a periodic cell of 15.37 by 15.37 Å at 90° (2.36 nm²) that is 25 Å high. Any DFT that went into making the slab beforehand, as for its lattice constants, was done in our DFT code, another plane-wave PAW code.", "dft": "Plane-wave PAW DFT in VASP 6.6.1, with a cutoff of 500 eV, the single k-point (0.25, 0.25), Gaussian smearing of 0.02 eV and a dipole correction. Each gas is one molecule in a box, at the same cutoff. The PAW datasets are VASP's C_GW_new, Cl_h, H_GW and Si, whose projectors are applied in real space on slabs. Structures were converged on r²SCAN+rVV10's own forces, to 0.03 eV/Å unless a doubt says otherwise, by our optimiser, in which a learned potential only chooses the next point. Each energy is then a single point from a fresh start, with its total moment held at a whole number. Where a closed shell on a slab had orbitals that polarise easily, or a narrow gap, a start with opposed moments was tried too, and a triplet if that won, if the gap was narrow or, in r²SCAN+rVV10, if one atom had filled and empty levels close together. A molecule with a small gap was tried at other total moments. Other methods began from r²SCAN+rVV10's moments, and on a slab kept an open shell's total. The lowest state is given, and that search can miss a lower one. The values in HSE06-D3(BJ), rev-vdW-DF2 and RPBE are such single points on r²SCAN+rVV10's structures, and not those methods' own minima or saddles. RPBE has no dispersion term, so can put a state that dispersion binds, as it does a large adsorbed molecule, far too high. Short launches in RPBE start each run, seed its spins, and print the charges of r²SCAN+rVV10's orbitals, which they then hold still. Their energies and forces, of which VASP can warn, aren't used.", "search": "Paths were searched with the potential PET-MAD (PET-MAD-S 1.6, learned from r²SCAN without spin), with D3(BJ) added. From 1 choice of reacting atoms it relaxed 95 poses with the bonds half made, tried to climb from 2 of them to saddles, and drove the bonds from 10 other starts, and found 8 paths, repeats included. 2 of the lowest paths were then tried in DFT. The record gives one that runs downhill from the gas if there is one, and otherwise the lowest, preferring those without side reactions. Each saddle has a negative curvature in DFT, and was followed down on both sides. A lower path, or another reaction altogether, may exist. Any barrier between the gas and the path's start wasn't searched for in DFT.", "clusters": "A value “on a cluster” is the slab's in HSE06-D3(BJ), plus the named method's less HSE06-D3(BJ)'s on C2H14Si9, which is cut from each structure around the reacting atoms, with H on its 12 cut bonds. A gas is its own cluster. Those runs are PySCF's, all-electron and scalar-relativistic (X2C), with density fitting and no counterpoise correction. The functionals are in x2c-TZVPPall with added diffuse functions, and the VV10 and rVV10 terms are evaluated on densities that were converged without them. Whatever the cluster leaves out, such as most of a molecule's binding by dispersion, stays the hybrid's. As a test of the cut, the change from r²SCAN+rVV10 to HSE06-D3(BJ) in the reaction energy differs by 0.04 eV between cluster and slab, or 1% of that value. In six other cases, ωB97M-V's values on a cluster lay a mean 0.07 eV (6%) from its values on the whole slab in our DFT code, mostly binding more, and 0.19 eV (25%) for one adsorption.", "zero_point_terms": "They are harmonic, from the vibrations of 10 atoms at and around the reacting bonds, with all the others held. Each is for r²SCAN+rVV10's own states, and needn't suit a method whose value is between others. DFT's are from central differences of 0.03 Å, which soften the turning of an X–H, so that a free H₂'s or HF's reads up to about 200i cm⁻¹. "}, "known_errors": ["This sort of step missed our check against measurements. Against the measured activation energy of acetylene's sticking on Si(001), with zero-point terms added and the lowest of our mechanisms, r²SCAN+rVV10 was 0.50 eV too low (311% of its size). On the same structures the error was 0.48 eV (302%) in HSE06-D3(BJ), 0.41 eV (255%) in rev-vdW-DF2, 0.01 eV (6%) in RPBE. An apparent activation energy of sticking is only a rough measure of the saddle's energy from the gas. These checks, and any counts of repeated searches, are from calculations in our DFT code, another code. On our DFT code's structures for 81 cases, VASP's barriers and energies differed from that code's by a mean 0.016 eV in r²SCAN+rVV10 (1.4% of their mean size), by 0.009 eV or less in HSE06-D3(BJ) and RPBE (under 1%), and by 0.031 eV in rev-vdW-DF2 (3%). In the 38 quickest of 64 cases that were repeated whole, r²SCAN+rVV10's values differed by a median 0.013 eV (1%). But three of those searches ended with another path or site, and had values up to fourfold, or 1.5 eV, apart.", "In 94 random steps of this kind, a second search with two to four times the tries found a path more than 0.1 eV lower, or one with no barrier, in 6, where barriers averaged 1.0 eV. Six slower ones hadn't ended, and neither search can find a mechanism that wasn't among its routes.", "In our DFT code, a finer k-mesh moved barriers and reaction energies by under 0.01 eV on average (under 1%), and by 0.17 eV at most.", "Energies are electronic ones, extrapolated to no smearing, with no zero-point, thermal or entropy terms and no spin–orbit coupling. They hold for this slab and coverage, and the slab's size wasn't varied for this case."], "reacting_bonds": {"site_and_mechanism": "one C atom bonds to each site", "bonds_to_form": ["C159–Si11", "C160–Si12"]}, "outcome": "One saddle was found on the path.", "values": [{"quantity": "barrier", "definition": "The energy of the saddle less that of the path's start.", "eV": {"r²SCAN+rVV10": 0.03, "HSE06-D3(BJ)": 0.01, "rev-vdW-DF2": 0.03, "RPBE": -0.01, "ωB97M-V on a cluster": 0.0}, "agreement": "The slab's 3 methods with dispersion span 0.02 eV.", "zero_point_term_to_add_eV": {"r²SCAN+rVV10": -0.01}}, {"quantity": "saddle's energy from the gas", "definition": "The energy of the saddle less that of the reactants apart. It's negative where the saddle lies below the gas's level.", "eV": {"r²SCAN+rVV10": -0.78, "HSE06-D3(BJ)": -0.83, "rev-vdW-DF2": -0.76, "RPBE": -0.18, "ωB97M-V on a cluster": -0.75}, "agreement": "The slab's 3 methods with dispersion agree on the sign, and span 0.07 eV, or 9% of r²SCAN+rVV10's value. RPBE, without dispersion, has the same sign as r²SCAN+rVV10.", "zero_point_term_to_add_eV": {"r²SCAN+rVV10": 0.01}}, {"quantity": "reverse barrier", "definition": "The energy of the saddle less that of the path's end.", "eV": {"r²SCAN+rVV10": 2.52, "HSE06-D3(BJ)": 2.54, "rev-vdW-DF2": 2.29, "RPBE": 2.38, "ωB97M-V on a cluster": 2.49}, "agreement": "The slab's 3 methods with dispersion span 0.25 eV, or 10% of r²SCAN+rVV10's value.", "zero_point_term_to_add_eV": {"r²SCAN+rVV10": -0.13}}, {"quantity": "adsorption energy", "definition": "The energy of the path's start less that of the reactants apart. It's negative where the gas binds, before it reacts. Only places near the reacting sites were searched.", "eV": {"r²SCAN+rVV10": -0.82, "HSE06-D3(BJ)": -0.84, "rev-vdW-DF2": -0.78, "RPBE": -0.17, "ωB97M-V on a cluster": -0.74}, "agreement": "The slab's 3 methods with dispersion agree on the sign, and span 0.06 eV, or 7% of r²SCAN+rVV10's value. RPBE, without dispersion, has the same sign as r²SCAN+rVV10.", "zero_point_term_to_add_eV": {"r²SCAN+rVV10": 0.02}}, {"quantity": "reaction energy", "definition": "The energy of the path's end less that of the reactants apart. It's negative where the step releases energy. The product is the minimum in which this path ends, and may not be the lowest.", "eV": {"r²SCAN+rVV10": -3.3, "HSE06-D3(BJ)": -3.37, "rev-vdW-DF2": -3.05, "RPBE": -2.56, "ωB97M-V on a cluster": -3.24}, "agreement": "The slab's 3 methods with dispersion agree on the sign, and span 0.32 eV, or 10% of r²SCAN+rVV10's value. RPBE, without dispersion, has the same sign as r²SCAN+rVV10.", "zero_point_term_to_add_eV": {"r²SCAN+rVV10": 0.14}}], "rate_constants": {"about": "log₁₀ of rates in s⁻¹ over one saddle at one site, by harmonic transition-state theory. Each takes its method's energies, and r²SCAN+rVV10's quantum vibrations of the atoms that the zero-point terms cover, with those under 50 cm⁻¹ raised to that. The spread is that of the methods with dispersion. It isn't the whole error, since tunnelling, other paths, anharmonic motion and the other atoms' entropy are left out. None is given where a barrier is too low for the theory, or from a molecule that the method binds by under 3kT. They haven't been checked against measurements, and aren't rates of growth or etching.", "tables": [{"of": "Backwards from the path's end over the saddle.", "rates": [{"celsius": 400, "log10_per_second": {"r²SCAN+rVV10": -3.6, "HSE06-D3(BJ)": -3.8, "rev-vdW-DF2": -1.9, "RPBE": -2.6, "ωB97M-V on a cluster": -3.4}, "spread_in_decades": 1.9}, {"celsius": 600, "log10_per_second": {"r²SCAN+rVV10": 0.7, "HSE06-D3(BJ)": 0.5, "rev-vdW-DF2": 2.0, "RPBE": 1.5, "ωB97M-V on a cluster": 0.8}, "spread_in_decades": 1.5}, {"celsius": 800, "log10_per_second": {"r²SCAN+rVV10": 3.4, "HSE06-D3(BJ)": 3.3, "rev-vdW-DF2": 4.4, "RPBE": 4.0, "ωB97M-V on a cluster": 3.5}, "spread_in_decades": 1.1}, {"celsius": 1000, "log10_per_second": {"r²SCAN+rVV10": 5.2, "HSE06-D3(BJ)": 5.1, "rev-vdW-DF2": 6.1, "RPBE": 5.8, "ωB97M-V on a cluster": 5.3}, "spread_in_decades": 1.0}]}]}, "notes": ["In the potential, 1 of the 8 paths that were found reached the product with no saddle.", "HSE06-D3(BJ)'s exact exchange is on VASP's coarser grid (PRECFOCK = Fast). "], "states": {"about": "All of these are r²SCAN+rVV10's, unless a key names another method. An atom's number is its place in the cell, and a bonded neighbour is any atom within about 1.3 times the sum of the covalent radii, which at a saddle can be a mere contact. Energies count from the surface before the step, with any arriving gas far away. An imaginary wavenumber is from DFT's curvature along a direction that the optimiser's model gave, so its size is roughly a lower limit. Stiff vibrations are the harmonic ones above 1300 cm⁻¹, of the atoms around the reacting bonds alone. A slab's gap and edges are those of the whole thin slab at its k-points, surface states and underside included, so they aren't the material's own. Those points omit Γ, so they can overstate even the slab's gap, and serve only to compare states. Where a molecule has no bound empty level, its LUMO is a state of its box. The dipole is the whole cell's, and is positive where its positive end is on top. Bader's charges are left out where their basins were doubtful, and on a slab with covalent bonds between like atoms, where their signs can mislead. Hirshfeld's are on another scale, and are usually several times smaller. ", "in_order": [{"state": "the surface before the step", "is": "a minimum", "bonded_neighbours_Å": {"Si11": "Si12 2.30, Si27 2.38, Si23 2.38", "Si12": "Si11 2.30, Si28 2.33, Si24 2.33"}, "hirshfeld_charges_e": {"Si11": -0.05, "Si12": 0.11}, "gap_eV": {"r²SCAN+rVV10": 1.16, "HSE06-D3(BJ)": 1.56}, "band_edges_from_the_vacuum_eV": {"r²SCAN+rVV10": {"highest_filled": -6.06, "lowest_empty": -4.9}, "HSE06-D3(BJ)": {"highest_filled": -6.32, "lowest_empty": -4.76}}, "dipole_e_Å": -1.1}, {"state": "the arriving gas", "is": "a molecule of C₂H₂", "stiff_vibrations_per_cm": [2057, 3406, 3507], "bonded_neighbours_Å": {"C159": "H162 1.06, C160 1.20", "C160": "H161 1.06, C159 1.20"}, "hirshfeld_charges_e": {"C159": -0.1, "C160": -0.1}, "homo_lumo_gap_eV": {"r²SCAN+rVV10": 7.35, "HSE06-D3(BJ)": 7.76}}, {"state": "the path's start", "is": "a minimum", "energy_eV": -0.82, "lengths_Å": {"C159–Si11": 3.38, "C160–Si12": 2.3}, "stiff_vibrations_per_cm": [1870, 3281, 3375], "bonded_neighbours_Å": {"Si11": "Si27 2.39, Si23 2.40, Si12 2.44", "Si12": "C159 2.08, C160 2.30, Si24 2.36, Si28 2.38, Si11 2.44", "C159": "H162 1.08, C160 1.23, Si12 2.08", "C160": "H161 1.07, C159 1.23, Si12 2.30"}, "hirshfeld_charges_e": {"Si11": -0.08, "Si12": 0.1, "C159": -0.03, "C160": 0.01}, "gap_eV": {"r²SCAN+rVV10": 1.42, "HSE06-D3(BJ)": 1.82}, "dipole_e_Å": -0.81, "other_bonds_since_the_reactants": "Si12–C159 formed"}, {"state": "the saddle", "is": "a saddle", "energy_eV": -0.78, "lengths_Å": {"C159–Si11": 3.19, "C160–Si12": 2.13}, "stiff_vibrations_per_cm": [1870, 3238, 3368], "bonded_neighbours_Å": {"Si11": "Si27 2.40, Si23 2.40, Si12 2.49", "Si12": "C160 2.13, C159 2.19, Si24 2.35, Si28 2.37, Si11 2.49", "C159": "H162 1.07, C160 1.23, Si12 2.19", "C160": "H161 1.08, C159 1.23, Si12 2.13"}, "hirshfeld_charges_e": {"Si11": -0.08, "Si12": 0.1, "C159": 0.01, "C160": -0.03}, "gap_eV": {"r²SCAN+rVV10": 1.42, "HSE06-D3(BJ)": 1.83}, "dipole_e_Å": -0.77}, {"state": "the path's end", "is": "a minimum", "energy_eV": -3.3, "lengths_Å": {"C159–Si11": 1.89, "C160–Si12": 1.89}, "stiff_vibrations_per_cm": [1486, 3108, 3127], "bonded_neighbours_Å": {"Si11": "C159 1.89, Si27 2.34, Si23 2.34, Si12 2.36", "Si12": "C160 1.89, Si28 2.34, Si24 2.34, Si11 2.36", "C159": "H162 1.09, C160 1.35, Si11 1.89", "C160": "H161 1.09, C159 1.35, Si12 1.89"}, "hirshfeld_charges_e": {"Si11": 0.09, "Si12": 0.1, "C159": -0.11, "C160": -0.11}, "gap_eV": {"r²SCAN+rVV10": 1.85, "HSE06-D3(BJ)": 2.3}, "dipole_e_Å": -0.9}]}, "structures": {"about": "Positions in Å of the reacting groups and the atoms that hold them, with the vacuum along +z. The slab is periodic in its plane, so two bonded atoms may be printed a cell apart. The minima and saddles are r²SCAN+rVV10's.", "the path's start": "Si11 8.20 7.71 15.32; Si12 10.59 7.66 14.86; Si23 7.82 5.88 13.81; Si24 11.43 5.76 13.73; Si27 7.80 9.52 13.80; Si28 11.40 9.61 13.76; C159 11.21 7.36 16.82; C160 12.00 8.27 16.57; H161 12.72 9.06 16.48; H162 10.74 6.56 17.37", "the saddle": "Si11 8.19 7.70 15.31; Si12 10.64 7.67 14.86; Si23 7.82 5.88 13.80; Si24 11.42 5.75 13.73; Si27 7.81 9.52 13.80; Si28 11.39 9.62 13.74; C159 10.87 7.47 17.03; C160 11.93 7.88 16.54; H161 12.96 8.18 16.47; H162 10.05 7.11 17.61", "the path's end": "Si11 8.43 7.69 14.90; Si12 10.79 7.69 14.91; Si23 7.76 5.75 13.77; Si24 11.45 5.76 13.77; Si27 7.76 9.62 13.76; Si28 11.45 9.62 13.77; C159 8.92 7.71 16.73; C160 10.28 7.71 16.73; H161 10.88 7.72 17.64; H162 8.31 7.72 17.63"}, "run_times": ["relaxations with the learned potential PET-MAD and D3(BJ) (158 atoms): 81 s on 8 vCPUs (AMD EPYC).", "search for the step's paths with the learned potential PET-MAD and D3(BJ) (162 atoms): 4,538 s on 16 vCPUs (AMD EPYC).", "single points of a molecule or a capped cluster in HSE06-D3(BJ), ωB97M-V, r²SCAN+rVV10, in a triple-zeta basis, in PySCF, 2 runs (4 to 21 atoms): 11 to 257 s each on 8 vCPUs (AMD EPYC).", "single points of a molecule or a capped cluster in HSE06-D3(BJ), ωB97M-V, r²SCAN+rVV10, in a triple-zeta basis, in PySCF, 3 runs (25 atoms): 214 to 223 s each on 16 vCPUs (AMD EPYC)."]}